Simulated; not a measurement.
{"formula": "LaCoIn4", "space_group": "Pmma", "property": "relaxed structure and formation energy", "method": {"name": "r²SCAN", "program": "dft", "known_error": "On magnetic metals in our tests, it missed measured formation enthalpies by 0.08 eV per atom and volumes by 2% on average. Its competing phases and elements may have used any of our builds. Put on one zero, their energies agreed within 0.13 meV per atom in nine of ten, but about one magnetic run in fifty ended in another state."}, "notes": ["A learned potential took the relaxation's first steps, and DFT finished it. No distortion of lower symmetry was looked for, except any that an order of spins or orbitals brings, so the crystal may be unstable against one.", "The hull is built from a list of measured and predicted phases of these elements, in the same method. Most of those were relaxed by a learned potential and then loosely by DFT, which in a few left the potential's cell as it was.", "In our tests the cohesive energies of 22 transition metals missed by 0.4 eV per atom on average, and a compound carries its elements' errors in proportion.", "The states at the Fermi level are averaged over about 0.1 eV.", "A label such as In1 counts that element's sites, in the structure's order.", "The formation energy is relative to double hcp La, ferromagnetic fcc Co (lower in r²SCAN than its usual form) and tetragonal In.", "r²SCAN puts the magnetic metals Cr, Fe and Co too low in energy beside many of their compounds, so one that has been made can seem unstable, most of all where that element is among its competing phases. In our tests, the formation energies of CoSb, Co₂P, Zr₂Co, HfCo₂, FeGe, FeSi and Cr₃Si lay about 0.1 to 0.2 eV per atom above measured ones, but those of Pt's alloys with Cr or Fe (CrPt₃, FePt, FePt₃ and Fe₃Pt) lay about as far below."], "caution": "Some of these results are doubtful; see the notes after them.", "structure": {"cell": {"a": 8.389, "b": 4.391, "c": 7.423}, "sites": [["La", "2e", 0.25, 0, 0.3925], ["Co", "2e", 0.25, 0, 0.805], ["In", "2a", 0, 0, 0], ["In", "2f", 0.25, 0.5, 0.0574], ["In", "4j", 0.0697, 0.5, 0.6903]], "relaxed_in": "r²SCAN", "before_relaxation": {"source": "a calculated one from the Alexandria database", "space_group": "Pmma", "cell": {"a": 8.41, "b": 4.413, "c": 7.453}, "sites": [["La", "2e", 0.25, 0, 0.3946], ["Co", "2e", 0.25, 0, 0.802], ["In", "2a", 0, 0, 0], ["In", "2f", 0.25, 0.5, 0.0594], ["In", "4j", 0.0681, 0.5, 0.6899]]}}, "values": {"formation_energy_eV_per_atom": -0.328, "energy_above_hull_meV_per_atom": 75, "cohesive_energy_eV_per_atom": 3.37, "band_gap_eV": 0.0, "states_at_fermi_level_per_eV_per_atom": 0.29, "unenhanced_sommerfeld_coefficient_mJ_per_K2_per_mol_of_atoms": 0.69, "density_g_per_cm3": 7.98, "volume_Å3_per_atom": 22.78, "magnetic_order": "antiferromagnetic", "kind_of_order_is_decided_in_this_method": true, "net_moment_μB_per_formula_unit": 0.0, "dimensions_of_bonding": 3, "is_polar": false, "nearest_neighbours_Å": {"Co–In": 2.55, "La–Co": 3.06}, "neighbours": {"La": "1 Co at 3.06 Å and 12 In at 3.32 to 3.59 Å", "Co": "8 In (2 at 2.55, 4 at 2.80 and 2 at 2.89 Å) and 1 La at 3.06 Å", "In1": "2 Co at 2.55 Å (180° apart), 8 In (4 at 3.07 and 4 at 3.23 Å) and 2 La at 3.59 Å [cuboctahedron]", "In2": "2 Co at 2.89 Å, 8 In (4 at 3.07, 2 at 3.12 and 2 at 3.27 Å) and 2 La at 3.32 Å [distorted cuboctahedron]", "In3": "2 Co at 2.80 Å, 6 In at 3.02 to 3.27 Å and 4 La (2 at 3.46 and 2 at 3.52 Å)"}, "lowest_mixture_of_other_formulas": [{"formula": "LaIn3", "space_group": "P6_3/mmc", "share_of_atoms": 0.444, "formation_energy_eV_per_atom": -0.598, "structure_is_by_analogy": true}, {"formula": "LaIn6", "space_group": "P4/nbm", "share_of_atoms": 0.389, "formation_energy_eV_per_atom": -0.353, "structure_is_by_analogy": true}, {"formula": "Co", "share_of_atoms": 0.167}], "energy_above_that_mixture_meV_per_atom": 75}, "notes_on_the_results": {"notes": ["Another structure of this formula, one built by analogy with a form of LaNiIn₄, in space group Cmcm, lies 35 meV per atom below the crystal. That structure has a formation energy of −0.364 eV per atom and 23.1 Å³ per atom, and is listed with 12 atoms in its primitive cell. On its own mesh of k-points, that structure's gap is zero in r²SCAN.", "The relaxed crystal is itself among the listed phases, one built by analogy with a form of LaCoAl₄.", "Only some starts reach its moments, and DFT often gives such a metal moments that the real one lacks, so this one's may not be real.", "It has no gap, as the valence and conduction bands overlap, by at least 0.66 eV."]}, "run_times": {"relaxation_and_ground_state": ["The learned potential PET-OMat, first guess at the structure, which DFT may not use (12 atoms): 8 s on 4 vCPUs (AMD EPYC).", "r²SCAN single point, 8 runs (12 atoms): from 19 s (128 k-points, light settings) to 58 s (128 k-points, spin-polarised, light settings) on 4 vCPUs (Intel Xeon), summing to 5.8 min.", "r²SCAN single point, 11 runs (spin-polarised): from 10 s (24 atoms, 64 k-points, light settings) to 46 s (24 atoms, 4×4×4 k-mesh, light settings) on 16 vCPUs, summing to 4.4 min.", "r²SCAN relaxation, 4 runs (12 atoms, 144 k-points, 5 steps): from 14 s to 55 s (spin-polarised) on 16 vCPUs, summing to 2.5 min.", "r²SCAN single point with band energies, 3 runs (12 atoms, 320 k-points, spin-polarised): from 35 s (bands at 170 k-points) to 44 s (bands at 16 k-points) on 16 vCPUs, summing to 2.0 min.", "Together these used 2.7 vCPU-hours."]}}